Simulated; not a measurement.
{"formula": "Li4CuH5", "space_group": "R-3m", "property": "refractive index and optical absorption", "method": {"name": "r²SCAN by independent particles, moved to HSE06's gap, without excitons, local fields, phonons or spin–orbit coupling", "program": "dft", "known_error": "In our tests on 54 crystals with direct gaps over 1.2 eV, it missed the refractive index measured below the gap by 3% on average, while Abbe numbers were about a quarter too high, and absorption near the edge was often only half the measured."}, "notes": ["The onsets share the error of HSE06's gap. In our tests on 80 compounds of Cu or Ag, HSE06 missed the measured gap by 0.35 eV on average, and was usually too narrow.", "Coordinates of k are in the reciprocal axes of the conventional cell.", "The remaining notes are on the crystal's structure and ground state.", "The gap in r²SCAN is typically 20 to 30% too narrow, by our tests."], "values": {"refractive_index_at_long_wavelengths": 2.48, "electronic_permittivity": 6.13, "refractive_index_at_589_nm": 3.3, "refractive_index_at_589_nm_by_polarisation": {"across c": 3.48, "along c": 2.94}, "birefringence_at_long_wavelengths": 0.218, "birefringence_at_589_nm": 0.539, "abbe_number": null, "onset_of_direct_absorption_at_1_per_μm_eV": 2.0, "onset_above_band_gap_eV": 0.0, "onset_of_direct_absorption_at_10_per_μm_eV": 2.07, "direct_absorption_at_589_nm_per_μm": 12, "efficiency_of_an_ideal_solar_cell_0.5_μm_thick_by_direct_absorption_percent": 22.9}, "structure": {"cell": {"a": 2.789, "c": 34.445}, "sites": [["Li", "6c", 0, 0, 0.2003], ["Li", "6c", 0, 0, 0.3991], ["Cu", "3a", 0, 0, 0], ["H", "3b", 0, 0, 0.5], ["H", "6c", 0, 0, 0.0993], ["H", "6c", 0, 0, 0.3034]], "relaxed_in": "r²SCAN", "starting_structure": "a calculated one from the Alexandria database"}, "ground_state": {"method": "r²SCAN", "program": "dft", "energy_above_hull_meV_per_atom": 62, "magnetic_order": "none"}, "notes_on_the_results": {"notes": ["Every transition is moved up by 0.62 eV, which makes the least direct gap 2.00 eV, as in HSE06. That is also its band gap.", "The transition across r²SCAN's least direct gap, at the zone-boundary point k = (0, 0.5, 1), is allowed: its Kane energy 2|p|²/m is 3.69 eV, as a mean over polarisations (4.3 across c and 2.4 along c).", "Up to 9 eV, the mean ε₂, smoothed by 0.1 eV, has peaks of 5.4 at 2.8 eV, 5.9 at 3.4 eV and 7.3 at 8.8 eV.", "Light of 589 nm lies above the direct gap, so the index there is the real part of a complex one, which we haven't tested and which can change fast with the wavelength. The mean index doesn't rise from 656 nm to 486, where it is 3.01 and 2.81, so it has no Abbe number.", "Sunlight (AM1.5G) offers 14.6 mA/cm² above the band gap of 2.00 eV, of which a film 500 nm thick on a mirror, with no reflection at its front, absorbs 14.6. With only the radiative loss of a perfect absorber with that gap, a film's efficiency would be 22.9%."]}, "run_times": {"this_property": ["HSE06 single point (10 atoms, 200 k-points): 8 s on 16 vCPUs (Intel Xeon).", "r²SCAN single point with independent-particle optics (10 atoms, 200 k-points, 40 bands, k·p interpolation between the k-points): 40 s on 4 vCPUs (Intel Xeon).", "r²SCAN single point with independent-particle optics (10 atoms, 200 k-points, 1 k-point for the optics, 13 empty bands): 8 s on 4 vCPUs (Intel Xeon).", "Together these used 5.3 vCPU-minutes."]}}